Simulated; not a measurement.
{"formula": "K3GdF6", "space_group": "P2_1/c", "property": "magnetic ground state among collinear orders", "method": {"name": "r²SCAN", "program": "dft", "known_error": "On compounds whose moments are Gd's in our tests, it told rightly whether a magnet has a net moment or is an antiferromagnet in 74 of 88, and gave a net moment to 14 of the 68 antiferromagnets. Its competing phases and elements may have used one too. Put on one zero, their energies agreed within 0.13 meV per atom in nine of ten, but about one magnetic run in fifty ended in another state."}, "notes": ["The moments are spins alone, and a site's is that within a sphere whose radius is about 0.4 of its atom's shortest bond.", "This is the lowest state found from eight collinear starts.", "The gap of a halide in r²SCAN is typically 25 to 35% too narrow, by our tests."], "caution": "Some of these results are doubtful; see the notes after them.", "structure": {"cell": {"a": 6.335, "b": 6.612, "c": 10.871, "beta": 124.03}, "sites": [["K", "2a", 0, 0, 0], ["K", "4e", 0.2208, 0.0566, 0.7422], ["Gd", "2d", 0.5, 0, 0.5], ["F", "4e", 0.1645, 0.1798, 0.4474], ["F", "4e", 0.2467, 0.7296, 0.4203], ["F", "4e", 0.3984, 0.0671, 0.2728]], "relaxed_in": "r²SCAN", "starting_structure": "a calculated one from the Materials Project"}, "values": {"magnetic_order": "ferromagnetic", "kind_of_order_is_decided_in_this_method": false, "net_moment_μB_per_formula_unit": 7.0, "magnetisation_T": 0.43, "site_moments_μB": {"Gd": 6.83}}, "ground_state": {"method": "r²SCAN", "program": "dft", "energy_above_hull_meV_per_atom": 33}, "notes_on_the_results": {"notes": ["The lowest orders that were compared lie within 1 meV per magnetic atom of each other, so in this method the crystal would order only below about 10 K, if at all, unless other pairs of spins couple more strongly.", "The magnetic order is undecided, since the lowest states are too close to rank with confidence. One of them has opposed spins and no net moment, and the values are for another."]}}